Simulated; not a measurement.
{"formula": "MgHf2O5", "space_group": "Cmcm", "property": "point defect", "of": {"defect": "interstitial Mg"}, "method": {"name": "r²SCAN supercell at one k-point, searched from several starting structures in PBEsol, corrected for its size, and set against HSE06's band edges", "program": "VASP 6.6.1, with our DFT code for the band edges and the permittivity, and pydefect 0.10.1 for the correction", "known_error": "This sort of defect wasn't checked systematically, but donors' levels deeper than 0.1 eV were 0.4 eV from measured ones on average, and anion vacancies' 0.6 eV; formation energies were 0.5 eV off for Schottky and Frenkel pairs, nearly all in halides, and a like calculation of neutral oxygen vacancies was 0.8 eV off."}, "notes": ["Charges from +2 to −4 were calculated, in a supercell of 80 atoms whose images lie 10.3 Å apart. There, at one mean-value k-point, away from Γ, VASP relaxed 17 defect structures with PBEsol, and then, with r²SCAN, the best at each charge that the defect held. A relaxation stops, often at its first step in the second functional, once it is predicted to gain under 4 meV more in the first or 8 meV in the second, and that gain is counted. One that runs out of steps may have up to 50 meV left. The size correction (after Kumagai and Oba) uses a static permittivity of 11.0 to 13.0 by axis.", "The remaining notes are on the crystal's structure and ground state.", "The gap in r²SCAN is typically 20 to 30% too narrow, by our tests."], "caution": "Some of these results are doubtful; see the notes after them.", "structure": {"cell": {"a": 3.953, "b": 10.297, "c": 10.407}, "sites": [["Mg", "4c", 0, 0.1854, 0.25], ["Hf", "8f", 0, 0.1369, 0.5684], ["O", "4c", 0, 0.7717, 0.25], ["O", "8f", 0, 0.0491, 0.1136], ["O", "8f", 0, 0.3063, 0.0672]], "relaxed_in": "r²SCAN", "starting_structure": "a guess, made by putting other elements into another crystal's structure, and relaxing or resizing it with learned potentials"}, "values": {"host_band_gap_eV": 6.45, "stable_charges": [2, 0], "further_charges_may_be_stable": true, "transition_levels": [{"charges": "+2/0", "above_valence_band_eV": 5.39, "below_conduction_band_eV": 1.06}], "formation_energy_with_fermi_level_at_valence_band_top_eV": {"+2": -8.12, "+1": -2.71, "0": 2.65}, "formation_energy_with_fermi_level_in_mid_gap_eV": -1.67, "growth_for_these_energies": {"favours_the_defect": "most", "chemical_potentials_from_elements_at_0_K_eV": {"Mg": -0.28}, "in_equilibrium_with": ["the phases into which the crystal would decompose, in its place", "solid HfO₂ from the Materials Project", "solid MgO from the Materials Project", "solid Hf₆O (structure by analogy)"]}, "opposite_growth": {"chemical_potentials_from_elements_at_0_K_eV": {"Mg": -4.85}, "in_equilibrium_with": ["the phases into which the crystal would decompose, in its place", "O₂ gas at 1000 K and 1 bar", "solid MgO from the Materials Project"], "adds_to_formation_energy_eV": 4.57}, "capture_of_a_carrier": {"charge_before": 0, "captures": "hole", "zero_phonon_line_eV": 5.37, "relaxation_energy_eV": 1.19, "mean_phonon_energy_meV": 58, "huang_rhys_factor": 20.6, "classical_barrier_to_nonradiative_capture_eV": 3.67, "emission_peak_if_radiative_eV": 4.18, "emission_width_at_300_K_eV": 0.69}}, "ground_state": {"method": "r²SCAN", "program": "our DFT code", "energy_above_hull_meV_per_atom": 42, "magnetic_order": "none"}, "notes_on_the_results": {"notes": ["Aligned by the mean electrostatic potential, HSE06's valence-band top lies 0.73 eV below r²SCAN's, and its conduction-band bottom 0.25 eV above r²SCAN's, whose gap is 5.47 eV with the supercell's settings. These values leave out spin–orbit coupling, which hardly changes the ground state's gap. Unless it is said below, a deep level stays put while those edges move, so its depth changes by that edge's shift.", "The level (+2/0) takes more than one electron at once, but there the charge +1 lies 0.02 eV higher, so near that a negative U isn't shown.", "At a charge of +2, it has 5 O at 2.12 Å. At a charge of 0, it has 5 O at 2.12 to 2.41 Å. At a charge of −1, with one unpaired electron and 69% of the atoms' spin on two Hf, it has 5 O at 2.16 to 2.29 Å. At a charge of −2, with two unpaired electrons and 81% of the atoms' spin on four Hf, it has 5 O at 2.16 to 2.21 Å. At a charge of −3, with one unpaired electron and 67% of the atoms' spin on four Hf, it has 5 O at 2.14 to 2.27 Å.", "At a charge of −4 it or the atoms near it can rearrange, but the best such structure that was found misses being stable by 0.66 eV where it comes nearest: it has 3 O at 2.11 to 2.26 Å, and one O atom has moved 1.1 Å away from it.", "These energies put the crystal 42 meV per atom above its competing phases of other formulas, so it is taken as level with them, which narrows the chemical potentials' range or fixes them. From its element at 0 K, whatever else that would form, it costs 0.27 eV less.", "At a charge of 0 the defect can capture a hole from the valence-band top, which frees 5.37 eV. The atoms then move, by 2.8 amu^½ Å in mass-weighted distance, and give 1.19 eV to phonons, so the emission peaks at 4.18 eV. Of that relaxation, 0.37 eV is the correction for the cell's size, mostly for the ions' polarisation beyond it. The motion and its forces are only those within the cell. By the forces that set off that motion, the phonons' mean energy is 58 meV, and so the Huang–Rhys factor is 21. That makes the band 0.62 eV wide at half its height in the cold, and 0.69 eV at 300 K. The two states' parabolas cross 3.7 eV up, which is the classical barrier to capture without light. Any error in HSE06's gap passes into these energies. This capture is at the level (+1/0), 5.37 eV above the valence-band top and 1.09 eV below the conduction-band bottom. That isn't among the levels above, since the state at a charge of +1 misses being stable by 0.02 eV where it comes nearest. In that state, with one unpaired electron and 53% of the atoms' spin on one Mg, two Hf and three O, it has 5 O at 2.11 to 2.26 Å. Stiff modes rule the phonons' mean energy, so the Huang–Rhys factor is a lower bound. The hole is taken from its band's edge, though by this method it first traps itself in this crystal, by 0.79 eV, which would lower the zero-phonon line by as much. In our tests in GaN, this method's emission peaks were 0.15 to 0.9 eV too low.", "At a charge of −1 or −2 or −3 the defect has more electrons than its kind usually holds. The extra electrons may be trapped on the host's atoms beside it, and no run shows whether they would be lower if trapped far away.", "A charge more negative than 0 would be unusual for this defect, and isn't counted. Whether a charge more negative than 0 is stable isn't known, since that turns on an energy that this method can't give.", "These numbers aren't settled, and are only for information. With the Fermi level at the valence-band top, the formation energy came out at 8.32 eV at a charge of −1, 14.30 eV at −2, 20.54 eV at −3 and 27.65 eV at −4. Counted from the valence-band top, the runs put the level (0/−1) at 5.67 eV, the level (−1/−2) at 5.98 eV and the level (−2/−3) at 6.24 eV.", "O₂ is taken as no richer than at 1000 K and 1 bar, and all else is at 0 K. With the Fermi level less than 4.06 eV above the valence-band top its energy is below zero, so it would form until it had pushed the Fermi level back.", "Each charge's spin was chosen at a k-point that splits degenerate levels, and in PBEsol unless another came close there, so a higher one may be the true one. Only its likeliest places were calculated, so a lower one may have been missed. Only the nearest neighbours are listed, so longer bonds may be left out. HSE06 often makes so wide a gap too narrow, by a few tenths of an eV or, in the widest, by over 2 eV, so levels may lie further from one edge or both than is given, and one just inside the true gap may be missed. The edges' error also passes into the formation energies of charged states, and of those with a shallow or localised carrier."]}, "run_times": {"this_property": ["Our DFT code, r²SCAN single point (16 atoms, 48 k-points): 11 s on 4 vCPUs (AMD EPYC).", "Our DFT code, HSE06 single point with band energies (16 atoms, 24 k-points, bands at 2 k-points): 48 s on 16 vCPUs (AMD EPYC).", "Our DFT code, r²SCAN single point with band energies (16 atoms, 96 k-points, bands at 4 k-points): 11 s on 4 vCPUs (AMD EPYC).", "Our DFT code, r²SCAN DFPT Γ-point phonons, permittivity and Born charges with their ground state (16 atoms, 48 k-points, further k-points of its own for the field's response): 34 s on 16 vCPUs (AMD EPYC).", "pydefect, finite-size charge corrections, 24 runs: 2 to 4 s each on 4 vCPUs (AMD EPYC), summing to 72 s.", "Its runs, timed or not, include those on the perfect crystal, and any on an element, but not those behind its hull of competing phases."]}}